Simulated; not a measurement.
{"formula": "MgRuO4", "space_group": "P2_1/c", "property": "a calculation that gave no result", "of": {"calculation": "the electrons' response", "settings": {"functional": "hse06"}}, "method": {"name": "the electrons' response in HSE06, for the crystal as relaxed in r²SCAN", "program": "dft"}, "notes": ["The remaining notes are on the crystal's structure and ground state.", "Without a U, r²SCAN can turn an insulating oxide or halide with moments into a metal.", "r²SCAN can give a metal moments that are too large, or that the real one lacks, and can choose the wrong order."], "caution": "The crystal's structure or ground state is in some doubt; see the notes after the results.", "structure": {"cell": {"a": 5.537, "b": 4.589, "c": 5.499, "beta": 113.35}, "sites": [["Mg", "2a", 0, 0, 0], ["Ru", "2d", 0.5, 0, 0.5], ["O", "4e", 0.1834, 0.1909, 0.369], ["O", "4e", 0.3542, 0.7242, 0.6712]], "relaxed_in": "r²SCAN", "starting_structure": "a calculated one from the Alexandria database"}, "ground_state": {"method": "r²SCAN", "program": "dft", "energy_above_hull_meV_per_atom": 67, "magnetic_order": "antiferromagnetic"}, "notes_on_the_results": {"notes": ["The electrons, or their response, did not reach self-consistency.", "The remaining notes are on the crystal's structure and ground state.", "The ground state leaves out spin–orbit coupling, which is strong on Ru, and can change or remove the moments, and with them the order and any gap."]}, "run_times": {"this_calculation": ["HSE06 single point (24 atoms, 36 k-points, spin-polarised): 56 s on 16 vCPUs (AMD EPYC).", "HSE06 DFPT permittivity and Born charges with their ground state, stopped by an error, 2 runs (24 atoms, 36 k-points, spin-polarised): 37 to 47 min each on 32 vCPUs (Intel Xeon).", "Together these used 45 vCPU-hours."]}}